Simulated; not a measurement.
{"formula": "MgBeSi2P4", "space_group": "I-4", "property": "dielectric response", "method": {"name": "r²SCAN perturbation theory, at 0 K", "program": "dft", "known_error": "In our tests against measurements, in r²SCAN, electronic permittivities of main-group and closed-shell compounds were typically 4% too high (65 crystals), and static ones under 20 were 4% off (85, mostly measured at room temperature)."}, "notes": ["The indices and the reflectance, at normal incidence, hold well below the gap and above the vibrations, and the polarisability is by Clausius and Mossotti's relation. A single permittivity is a mean over directions, and the single index and the reflectance follow from the mean electronic permittivity. The principal indices are listed lowest first, and the birefringence is their spread.", "Tensors have x along a and y in the plane of a and b, and a Born tensor is that of the atom at its site's listed position, with a row for each direction of the field. An element's sites are numbered in the structure's order.", "The listed frequencies are harmonic, at Γ and transverse, with each degenerate set given once. Stability away from Γ wasn't calculated.", "The static permittivity is for a cell that keeps its shape, so it leaves out any part from a piezoelectric strain.", "The remaining notes are on the crystal's structure and ground state.", "The gap in r²SCAN is typically 20 to 30% too narrow, by our tests."], "caution": "Some of these results are doubtful; see the notes after them.", "structure": {"cell": {"a": 5.368, "c": 10.417}, "sites": [["Mg", "2a", 0, 0, 0], ["Be", "2c", 0, 0.5, 0.25], ["Si", "2b", 0, 0, 0.5], ["Si", "2d", 0, 0.5, 0.75], ["P", "8g", 0.2288, 0.2354, 0.3657]], "relaxed_in": "r²SCAN", "starting_structure": "a calculated one from the Open Quantum Materials Database"}, "values": {"static_permittivity": 10.2, "electronic_permittivity": 8.33, "ionic_permittivity": 1.87, "refractive_index": 2.89, "principal_refractive_indices": [2.87, 2.87, 2.92], "birefringence": 0.049, "reflectance_below_the_gap": 0.236, "electronic_polarisability_Å3_per_formula_unit": 25.4, "static_permittivity_tensor": [[10.1, 0, 0], [0, 10.1, 0], [0, 0, 10.4]], "electronic_permittivity_tensor": [[8.24, 0, 0], [0, 8.24, 0], [0, 0, 8.52]], "born_charges_e": [{"site": "Mg", "mean": 1.8, "tensor": [[1.79, -0.16, 0], [0.16, 1.79, 0], [0, 0, 1.82]]}, {"site": "Be", "mean": 1.45, "tensor": [[1.69, 0.15, 0], [-0.15, 1.69, 0], [0, 0, 0.99]]}, {"site": "Si1", "mean": 2.15, "tensor": [[1.81, 0.31, 0], [-0.31, 1.81, 0], [0, 0, 2.85]]}, {"site": "Si2", "mean": 2.26, "tensor": [[2.4, -0.36, 0], [0.36, 2.4, 0], [0, 0, 1.99]]}, {"site": "P", "mean": -1.92, "tensor": [[-2.01, 0.21, 0.09], [0.18, -1.83, 0.03], [-0.04, -0.08, -1.91]]}], "infrared_active_frequencies_cm-1": [151, 185, 229, 239, 376, 411, 430, 445, 461, 485, 496, 519], "permittivity_that_each_adds": [0.04, 0.0, 0.02, 0.04, 0.14, 0.27, 0.04, 0.08, 0.02, 0.06, 0.95, 0.21], "other_optical_frequencies_cm-1": [311, 333, 382], "highest_polar_longitudinal_frequency_cm-1": 543}, "ground_state": {"method": "r²SCAN", "program": "dft", "energy_above_hull_meV_per_atom": 54, "magnetic_order": "none"}, "notes_on_the_results": {"notes": ["The k-mesh may be coarse for the vibrations. It wasn't refined further, since a small error in their forces would change the static permittivity by under 4%.", "Of the 1.87 that the ions add to the mean permittivity, 0.95 comes from the vibration at 496 cm⁻¹ (kinetic energy 36% Be, 34% P and 30% Si), 0.27 from that at 411 cm⁻¹ (45% P, 43% Mg and 12% Si) and 0.21 from that at 519 cm⁻¹ (62% Be, 24% P and 14% Si). The lowest vibration that adds 0.1 or more is at 376 cm⁻¹ (54% Mg, 31% P and 11% Si), and adds 0.14. The polar vibrations' mean frequency, weighted by what each adds and taken over inverse squares, is 452 cm⁻¹. That leaves out those under 239 cm⁻¹, which together add only 0.06.", "The lowest optical vibration's kinetic energy is 57% P, 26% Mg and 12% Si, and the highest one's 62% Be, 24% P and 14% Si."]}, "run_times": {"this_property": ["r²SCAN DFPT Γ-point phonons, permittivity and Born charges with their ground state (8 atoms, 5×5×5 k-mesh, further k-points of its own for the field's response): 52 s on 4 vCPUs (Intel Xeon 6975P-C)."]}}